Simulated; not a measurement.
{"formula": "BaAgScS3", "space_group": "Cmcm", "property": "relaxed structure and formation energy", "method": {"name": "r²SCAN", "program": "dft", "known_error": "On compounds other than oxides and halides in our tests, it missed measured formation enthalpies by 0.06 eV per atom and volumes by 1.6% on average. Its competing phases and elements may have used any of our builds. Put on one zero, their energies agreed within 0.13 meV per atom in nine of ten, but about one magnetic run in fifty ended in another state."}, "notes": ["A learned potential took the relaxation's first steps, and DFT finished it. No distortion of lower symmetry was looked for, except any that an order of spins or orbitals brings, so the crystal may be unstable against one.", "The hull is built from a list of measured and predicted phases of these elements, in the same method. Most of those were relaxed by a learned potential and then loosely by DFT, which in a few left the potential's cell as it was.", "In our tests the cohesive energies of 22 transition metals missed by 0.4 eV per atom on average, and a compound carries its elements' errors in proportion.", "A label such as S1 counts that element's sites, in the structure's order.", "Our list of phases has no other structure of this formula, so none was compared.", "r²SCAN puts Cu's and Ag's filled d levels too high, so such a compound's gap is typically 0.6 to 1.1 eV too narrow, and can close."], "values": {"formation_energy_eV_per_atom": -1.758, "energy_above_hull_meV_per_atom": 47, "cohesive_energy_eV_per_atom": 4.72, "band_gap_eV": 1.55, "gap_is_direct": false, "least_direct_gap_eV": 1.72, "density_g_per_cm3": 4.68, "volume_Å3_per_atom": 22.86, "magnetic_order": "none", "dimensions_of_bonding": 3, "is_polar": false, "nearest_neighbours_Å": {"Ag–S": 2.45, "Sc–S": 2.69, "Ba–S": 3.1}, "neighbours": {"Ag": "4 S (2 at 2.45 and 2 at 2.49 Å) and 4 Sc at 3.25 Å [AgS₄ tetrahedron, angles 107 to 118°]", "Ba": "8 S (2 at 3.10, 2 at 3.32 and 4 at 3.37 Å)", "Sc": "6 S (4 at 2.69 and 2 at 2.70 Å) and 4 Ag at 3.25 Å [ScS₆ octahedron, angles 84 to 96°]", "S1": "2 Ag at 2.49 Å, 2 Sc at 2.70 Å and 2 Ba at 3.10 Å", "S2": "1 Ag at 2.45 Å, 2 Sc at 2.69 Å and 3 Ba (1 at 3.32 and 2 at 3.37 Å)"}, "shortest_distances_of_other_pairs_Å": {"Ag–Ba": 3.58}, "lowest_mixture_of_other_formulas": [{"formula": "BaAgSc3S6", "space_group": "Pnma", "share_of_atoms": 0.458, "formation_energy_eV_per_atom": -2.01, "structure_is_from": "the Materials Project"}, {"formula": "BaAg2S2", "space_group": "R-3", "share_of_atoms": 0.312, "formation_energy_eV_per_atom": -1.079, "structure_is_from": "our own calculations"}, {"formula": "Ba3Sc2S6", "space_group": "R-3c", "share_of_atoms": 0.229, "formation_energy_eV_per_atom": -2.383, "structure_is_from": "our own calculations"}], "energy_above_that_mixture_meV_per_atom": 47}, "structure": {"cell": {"a": 4.013, "b": 13.612, "c": 10.043}, "sites": [["Ag", "4c", 0, 0.4639, 0.25], ["Ba", "4c", 0, 0.7459, 0.25], ["Sc", "4a", 0, 0, 0], ["S", "4c", 0, 0.0724, 0.25], ["S", "8f", 0, 0.3714, 0.0402]], "relaxed_in": "r²SCAN", "before_relaxation": {"source": "a calculated one from the Open Quantum Materials Database", "space_group": "Cmcm", "cell": {"a": 4.023, "b": 13.691, "c": 10.066}, "sites": [["Ag", "4c", 0, 0.4644, 0.25], ["Ba", "4c", 0, 0.7468, 0.25], ["Sc", "4a", 0, 0, 0], ["S", "4c", 0, 0.0735, 0.25], ["S", "8f", 0, 0.3715, 0.0398]]}}, "notes_on_the_results": {"notes": ["Through its 4 S, Ag shares edges with 3 Ba and 4 Sc, and corners with 2 Ag (Ag–S–Ag 107°) and 4 Ba. Through its 8 S, Ba shares faces with 2 Ba, edges with 3 Ag, 4 Ba and 6 Sc, and corners with 4 Ag and 4 Sc. Through its 6 S, Sc shares edges with 4 Ag, 6 Ba and 2 Sc, and corners with 4 Ba and 2 Sc (Sc–S–Sc 137°).", "The formation energy is relative to fcc Ag, bcc Ba, hcp Sc (ferromagnetic in r²SCAN, unlike the real metal; the moments lower that metal by about 40 meV per Sc atom) and orthorhombic S₈.", "The BaAg₂S₂ in the mixture lies 27 meV per atom below a measured form, which is in space group P-3m1 (COD 1509711).", "No moments survive from a start with parallel spins.", "The band gap is indirect, from Γ to the zone-boundary point k = (0, 1, 0). The least direct gap lies at the zone-boundary point k = (0, 1, 0). Here k is in the reciprocal axes of the conventional cell."]}, "run_times": {"relaxation_and_ground_state": ["The learned potential PET-MAD, first guess at the structure, which DFT may not use (12 atoms): 12 s on 4 vCPUs (AMD EPYC).", "r²SCAN single point, 2 runs (12 atoms): 19 s (48 k-points, spin-polarised) and 20 s (144 k-points) on 4 vCPUs.", "r²SCAN relaxation (12 atoms, 48 k-points, 5 steps): 18 s on 4 vCPUs (AMD EPYC).", "r²SCAN single point with band energies (12 atoms, 48 k-points, bands at 66 k-points): 10 s on 16 vCPUs (AMD EPYC).", "r²SCAN single point with band energies (12 atoms, 48 k-points, bands at 17 k-points): 13 s on 4 vCPUs (AMD EPYC).", "Together these used 8.1 vCPU-minutes."]}}